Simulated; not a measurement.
{"formula": "Ti2Co2Pd", "space_group": "P4/mbm", "property": "magnetic moments under pressure", "method": {"name": "r²SCAN, from cells of slightly less and more volume with the shape and atoms relaxed, at 0 K", "program": "dft", "known_error": "In our tests of r²SCAN on three strongly magnetic metals, the net moment's fall with pressure was within 12% of the measured one in two of them, but three times too small in YFe₂, and in 29 crystals whose d ln m/d ln V was 1 or more, another meta-GGA found no magnetic order in half, and typically differed by a factor of two in the rest."}, "notes": ["The remaining notes are on the crystal's structure and ground state.", "r²SCAN puts the magnetic metals Cr, Fe and Co too low in energy beside many of their compounds, so one that has been made can seem unstable, most of all where that element is among its competing phases.", "r²SCAN can give a metal moments that are too large, or that the real one lacks, and can choose the wrong order."], "structure": {"cell": {"a": 6.768, "c": 2.958}, "sites": [["Ti", "4g", 0.1772, 0.6772, 0], ["Co", "4h", 0.378, 0.878, 0.5], ["Pd", "2b", 0, 0, 0.5]], "relaxed_in": "r²SCAN", "starting_structure": "a calculated one from the Alexandria database"}, "values": {"log_moment_slope_with_log_volume": 2.51, "hydrostatic_bulk_modulus_GPa": 165}, "ground_state": {"method": "r²SCAN", "program": "dft", "energy_above_hull_meV_per_atom": 126, "magnetic_order": "antiferromagnetic"}, "notes_on_the_results": {"notes": ["With 2% less and more volume (steps of 0.02 in ln V), and the shape and atoms relaxed, in the same magnetic order, the pressure changes by +3.45 and −3.15 GPa, which is a bulk modulus of 165 GPa. Each 1% of volume changes a by 0.29% and c by 0.42%.", "The integral of the spin density's size, which is 0.56 μB per atom, changes by −5.06% when squeezed and by +4.98% when stretched, so d ln m/d ln V is 2.51."]}, "run_times": {"this_property": ["r²SCAN relaxation in a fixed cell, 5 runs (10 atoms, 648 k-points, spin-polarised): from 14 s (1 step) to 25 s (3 steps) on 16 vCPUs (AMD EPYC), summing to 99 s."]}}